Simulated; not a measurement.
{"material": "PdSn₃ on BP(001)", "family": "metallic compounds on III–V and II–VI semiconductors", "design": {"semiconductor": "BP", "face": "(001)", "contact": "PdSn3"}, "name": "PdSn₃ on BP(001)", "semiconductor": "BP", "semiconductor_face": "(001)", "contact": "PdSn3", "contact_structure": "relaxed from COD 1536193", "contact_space_group": "Cmce", "spin": "none, so any magnetic order is left out", "terminating_element": null, "segregated_element": null, "method": "Periodic cells of alternating semiconductor and contact, each with two interfaces and its own orientation of the contact, which takes the strain. The learned potential PET-MAD chose each cell's endings and arrangement. Our DFT code then relaxed all but the semiconductor's middle in r²SCAN (PAW, 480 eV). A barrier joins r²SCAN's Fermi level to the bulk's HSE06 band edges through the electrostatic potential in that middle, with spin–orbit coupling in the valence edge. It and the interface energy are means of the cell's two interfaces. The interface energy is against the bulk semiconductor and the strained contact, whose strain energy is the learned potential's, at the chemical potentials given, which are in the middle of any range that is left free, and against the pure element for any added atoms. That with no reservoir has each cell at the potentials that favour it least, of those that the two crystals allow. A relaxation has settled once its forces are under 0.12 eV/Å and the next step promises under 0.03 eV, or once they are under 0.35 eV/Å and two steps have gained under 0.03 eV.", "check_against_measurements": {"summary": "This method failed its comparison with measurements on such contacts. Against 47 published barriers of cleanly laid contacts on III–V crystals, nearly all pure metals and two on an antimony-covered face, it was 0.30 eV off (root mean square), and 0.19 eV too low on average. The difference between two contacts on one crystal was 0.22 eV off, which is worse than the 0.17 eV of predicting none, though the difference between two semiconductors under one metal did beat that. These compounds, the ordered alloys and interface energies are unchecked. So these values are this method's, and aren't known to be a real contact's.", "properties": {}}, "notes": ["with one cell, the barrier is that of the arrangement found, and another search could give a different one", "every interface is clean and at 0 K; the search lets the outer 3 to 4 Å of each crystal mix, which for a reactive metal can take up most or all of the contact, as that may be only 11 Å thick", "the search is short and can miss the lowest arrangement, and the barriers have no image lowering or band bending", "the k-mesh is shifted to leave out the zone's centre, so states at a band's very edge aren't sampled; a negative barrier means that the Fermi level lies in the band, and its size is rough", "VASP supplied the band edges' small steps from the k-mesh to the true extrema, and the spin–orbit shift"], "caution": "Some of these results are doubtful; see the notes after them.", "electron_barrier_eV": 0.73, "hole_barrier_eV": 1.22, "hse06_band_gap_eV": 1.95, "interface_energy_J_per_m2": 1.0, "interface_energy_with_no_reservoir_J_per_m2": 1.38, "values_are": "means over the cells", "cells_without_a_result": 0, "barrier_standard_error_eV": 0.14, "barrier_standard_error_is": "from the 0.14 eV by which such a contact's cells usually scatter", "chemical_potentials_against_the_elements_eV": {"B": -0.48, "P": -0.48, "Pd": -0.6, "Sn": -0.2}, "cells": [{"contact_face": "(100)", "contact_strains_percent": [-1.1, -1.9], "area_angstrom2": 41.1, "formula": "B36P40Pd8Sn24", "electron_barrier_eV": 0.73, "hole_barrier_eV": 1.22, "interface_energy_J_per_m2": 1.0, "k_mesh": [4, 4, 1], "largest_force_eV_per_angstrom": 0.021, "relaxation_settled": true, "thickest_mixed_layer_angstrom": 0.0, "contact_atoms": 32, "contact_atoms_over_3.6_angstrom_from_the_semiconductors": 24, "structure_from_the_learned_potential": {"lattice_angstrom": [[6.409, 0.0, 0.0], [0.0, 6.409, 0.0], [-1.571, -1.645, 40.272]], "species": ["Sn", "Sn", "Sn", "Sn", "Pd", "Pd", "Sn", "Sn", "Sn", "Sn", "P", "P", "P", "P", "B", "B", "B", "B", "P", "P", "P", "P", "B", "B", "B", "B", "P", "P", "P", "P", "B", "B", "B", "B", "P", "P", "P", "P", "B", "B", "B", "B", "P", "P", "P", "P", "B", "B", "B", "B", "P", "P", "P", "P", "B", "B", "B", "B", "P", "P", "P", "P", "B", "B", "B", "B", "P", "P", "P", "P", "B", "B", "B", "B", "P", "P", "P", "P", "B", "B", "B", "B", "P", "P", "P", "P", "Sn", "Sn", "Sn", "Sn", "Pd", "Pd", "Sn", "Sn", "Sn", "Sn", "Pd", "Pd", "Sn", "Sn", "Sn", "Sn", "Sn", "Sn", "Sn", "Sn", "Pd", "Pd"], "cartesian_positions_angstrom": [[4.24, 3.772, -15.746], [2.152, 5.868, -15.746], [5.346, 0.56, -15.732], [1.046, 2.669, -15.727], [0.003, 4.811, -14.08], [3.201, 1.605, -14.059], [5.337, 2.692, -12.81], [1.058, 0.528, -12.81], [4.295, 5.888, -12.662], [2.113, 3.731, -12.657], [1.6, 0.487, -10.181], [4.817, 2.717, -10.178], [4.801, 0.444, -10.162], [1.615, 2.759, -10.162], [6.411, 3.112, -9.081], [0.006, 0.093, -9.082], [3.205, 0.092, -9.076], [3.21, 3.112, -9.075], [6.412, 4.807, -8.051], [3.207, 4.807, -8.048], [6.413, 1.603, -7.836], [3.208, 1.602, -7.834], [4.81, 4.812, -6.873], [1.604, 4.804, -6.874], [1.605, 1.602, -6.738], [4.811, 1.603, -6.738], [1.605, -0.025, -5.67], [1.602, 3.227, -5.669], [4.81, -0.021, -5.668], [4.808, 3.23, -5.67], [3.205, 3.219, -4.535], [3.206, -0.014, -4.535], [6.41, 3.219, -4.534], [6.412, -0.014, -4.534], [3.205, 4.807, -3.399], [3.205, 1.602, -3.399], [6.409, 4.807, -3.399], [6.409, 1.602, -3.399], [4.807, 1.602, -2.266], [4.807, 4.807, -2.266], [1.602, 1.602, -2.266], [1.602, 4.807, -2.266], [4.807, 3.205, -1.133], [4.807, 0.0, -1.133], [1.602, 3.205, -1.133], [1.602, 0.0, -1.133], [0.0, 0.0, 0.0], [0.0, 3.205, 0.0], [3.205, 0.0, 0.0], [3.205, 3.205, 0.0], [0.0, 1.602, 1.133], [0.0, 4.807, 1.133], [3.205, 1.602, 1.133], [3.205, 4.807, 1.133], [1.602, 4.807, 2.266], [1.602, 1.602, 2.266], [4.807, 4.807, 2.266], [4.807, 1.602, 2.266], [1.602, 0.0, 3.399], [1.602, 3.205, 3.399], [4.807, 0.0, 3.399], [4.807, 3.205, 3.399], [3.19, 3.204, 4.535], [3.19, 0.0, 4.536], [0.014, 3.206, 4.535], [0.014, 0.001, 4.535], [3.181, 4.805, 5.668], [3.178, 1.601, 5.671], [0.024, 4.808, 5.67], [0.021, 1.604, 5.669], [4.806, 4.807, 6.737], [4.805, 1.604, 6.737], [1.605, 4.804, 6.874], [1.596, 1.603, 6.875], [4.805, 6.41, 7.832], [4.804, 3.205, 7.835], [1.6, 3.204, 8.052], [1.6, 6.407, 8.048], [3.295, 0.004, 9.074], [6.314, 6.408, 9.075], [3.295, 3.204, 9.081], [6.313, 3.206, 9.082], [3.647, 4.817, 10.158], [5.962, 1.592, 10.162], [3.688, 1.609, 10.177], [5.92, 4.8, 10.179], [2.681, 5.311, 12.655], [0.517, 1.086, 12.66], [3.726, 2.13, 12.808], [5.888, 4.261, 12.81], [4.806, 6.398, 14.061], [1.606, 3.194, 14.076], [3.763, 4.247, 15.723], [5.866, 2.134, 15.725], [2.656, 1.032, 15.74], [0.565, 5.345, 15.741], [4.817, 6.386, 17.191], [1.617, 3.184, 17.204], [0.52, 1.077, 18.696], [5.907, 4.281, 18.692], [3.73, 2.082, 18.694], [2.701, 5.292, 18.697], [5.914, 5.287, 21.575], [0.536, 2.079, 21.574], [3.735, 1.071, 21.577], [2.713, 4.28, 21.572], [4.83, 3.174, 23.065], [1.622, 6.38, 23.078]]}, "structure_relaxed_in_r2scan": {"lattice_angstrom": [[6.409, 0.0, 0.0], [0.0, 6.409, 0.0], [-1.583, -1.632, 40.227]], "species": ["Sn", "Sn", "Sn", "Sn", "Pd", "Pd", "Sn", "Sn", "Sn", "Sn", "P", "P", "P", "P", "B", "B", "B", "B", "P", "P", "P", "P", "B", "B", "B", "B", "P", "P", "P", "P", "B", "B", "B", "B", "P", "P", "P", "P", "B", "B", "B", "B", "P", "P", "P", "P", "B", "B", "B", "B", "P", "P", "P", "P", "B", "B", "B", "B", "P", "P", "P", "P", "B", "B", "B", "B", "P", "P", "P", "P", "B", "B", "B", "B", "P", "P", "P", "P", "B", "B", "B", "B", "P", "P", "P", "P", "Sn", "Sn", "Sn", "Sn", "Pd", "Pd", "Sn", "Sn", "Sn", "Sn", "Pd", "Pd", "Sn", "Sn", "Sn", "Sn", "Sn", "Sn", "Sn", "Sn", "Pd", "Pd"], "cartesian_positions_angstrom": [[4.225, 3.793, -15.824], [2.173, 5.834, -15.823], [5.384, 0.578, -15.816], [1.015, 2.642, -15.817], [-0.005, 4.814, -14.338], [3.199, 1.605, -14.272], [5.306, 2.723, -12.899], [1.09, 0.495, -12.9], [4.316, 5.922, -12.792], [2.081, 3.698, -12.791], [1.596, 0.473, -10.186], [4.814, 2.732, -10.184], [4.795, 0.446, -10.177], [1.616, 2.76, -10.176], [6.412, 3.107, -9.088], [-0.001, 0.098, -9.088], [3.202, 0.096, -9.08], [3.208, 3.109, -9.08], [6.409, 4.807, -8.053], [3.204, 4.807, -8.049], [6.409, 1.602, -7.842], [3.204, 1.602, -7.839], [4.807, 4.811, -6.877], [1.601, 4.804, -6.877], [1.602, 1.602, -6.738], [4.807, 1.603, -6.739], [1.603, -0.024, -5.673], [1.6, 3.226, -5.672], [4.808, -0.021, -5.672], [4.806, 3.229, -5.674], [3.204, 3.222, -4.536], [3.205, -0.017, -4.536], [6.408, 3.221, -4.536], [6.41, -0.016, -4.536], [3.205, 4.807, -3.399], [3.205, 1.602, -3.399], [6.409, 4.807, -3.399], [6.409, 1.602, -3.399], [4.807, 1.602, -2.266], [4.807, 4.807, -2.266], [1.602, 1.602, -2.266], [1.602, 4.807, -2.266], [4.807, 3.205, -1.133], [4.807, 0.0, -1.133], [1.602, 3.205, -1.133], [1.602, 0.0, -1.133], [0.0, 0.0, 0.0], [0.0, 3.205, 0.0], [3.205, 0.0, 0.0], [3.205, 3.205, 0.0], [0.0, 1.602, 1.133], [0.0, 4.807, 1.133], [3.205, 1.602, 1.133], [3.205, 4.807, 1.133], [1.602, 4.807, 2.266], [1.602, 1.602, 2.266], [4.807, 4.807, 2.266], [4.807, 1.602, 2.266], [1.602, 0.0, 3.399], [1.602, 3.205, 3.399], [4.807, 0.0, 3.399], [4.807, 3.205, 3.399], [3.188, 3.204, 4.536], [3.187, -0.0, 4.536], [0.017, 3.207, 4.536], [0.017, 0.001, 4.536], [3.183, 4.806, 5.672], [3.181, 1.601, 5.674], [0.024, 4.808, 5.674], [0.022, 1.604, 5.672], [4.808, 4.806, 6.739], [4.807, 1.602, 6.739], [1.605, 4.808, 6.878], [1.6, 1.604, 6.879], [4.808, 6.409, 7.84], [4.806, 3.204, 7.842], [1.602, 3.206, 8.054], [1.604, 6.41, 8.05], [3.302, 0.002, 9.081], [6.314, 6.406, 9.081], [3.303, 3.206, 9.089], [6.311, 3.203, 9.088], [3.652, 4.818, 10.179], [5.964, 1.59, 10.177], [3.678, 1.608, 10.186], [5.937, 4.801, 10.186], [2.718, 5.283, 12.794], [0.49, 1.111, 12.793], [3.696, 2.1, 12.904], [5.924, 4.29, 12.904], [4.81, 6.399, 14.274], [1.606, 3.193, 14.341], [3.784, 4.211, 15.816], [5.844, 2.168, 15.819], [2.629, 1.011, 15.83], [0.589, 5.367, 15.83], [4.817, 6.39, 17.284], [1.613, 3.185, 17.34], [0.544, 1.042, 18.721], [5.88, 4.248, 18.707], [3.755, 2.121, 18.707], [2.682, 5.327, 18.72], [5.885, 5.325, 21.511], [0.559, 2.118, 21.521], [3.756, 1.042, 21.51], [2.672, 4.249, 21.521], [4.82, 3.184, 22.881], [1.616, 6.388, 22.944]]}}], "notes_on_the_results": {"notes": ["in cell 1 the two interfaces together are rich in the semiconductor's anions, as the search could choose among a face's endings and add atoms; a real contact with fewer to draw on could have another barrier", "the search could add or remove atoms at the chemical potentials given, as if from a reservoir, and the interface energy includes what that gained; had the two crystals been their only source, with pure elements left over, the same cells would give 1.38 J/m², or less if those elements reacted in turn"]}, "run_times": ["structure search with the learned potential PET-MAD (108 atoms): 735 s on 16 vCPUs (AMD EPYC).", "r²SCAN relaxation in our DFT code (108 atoms): 74 s on 16 vCPUs (AMD EPYC).", "r²SCAN single point in our DFT code (108 atoms): 261 s on 16 vCPUs (Intel Xeon)."]}